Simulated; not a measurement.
{"formula": "Ag5Al4", "space_group": "I4/mmm", "property": "optical response and colour of a metal", "method": {"name": "r²SCAN", "program": "dft", "known_error": "In our tests on 21 metals, its reflectance near 633 nm missed the measured one by 4 percentage points in the median, but by 19 to 28 in copper, TiN and AuAl₂, and in an earlier test by 38 in VN."}, "notes": ["The spectrum is that of independent particles, without local fields or spin–orbit coupling. The free electrons' damping isn't calculated, but taken as 0.1 eV. The transitions between bands are smeared by 0.1 eV, and their lifetimes, which would smooth peaks and dips, are left out.", "A reflectance is a flat surface's at normal incidence, and the colour is that of its mirror reflection in daylight. They and ε are means over polarisations. The film is free-standing and has that mean ε, and the sunlight is AM1.5G. The sphere is far smaller than the wavelength, and a value for a range is a mean over photon energy.", "r²SCAN puts the filled d bands of Ag too high, so any transitions from them begin too low, in a true metal by some tenths of an eV.", "The lowest plasmon is taken as the first energy at which ε₁ rises through zero with an ε₂ under 2, or under 5 if that zero is sharp. The strongest peak of energy loss can lie far higher. Over 8 eV ε₁ often grazes zero, so the plasmon can be many eV wide, and another zero could have counted. Its energy hasn't been tested against measurement."], "caution": "The crystal's structure or ground state is in some doubt; see the notes after the results.", "values": {"unscreened_plasma_energy_of_free_electrons_eV": 5.98, "least_unscreened_plasma_energy_over_polarisations_eV": 5.1, "polarisation_of_plasmon_and_onset": "along c", "lowest_plasmon_eV": 12.98, "interband_onset_eV": null, "reflectance_percent": {"450 nm": 67, "550 nm": 67, "633 nm": 74, "650 nm": 75}, "permittivity_at_633_nm": {"ε1": -18, "ε2": 17}, "interband_ε2": {"0.5 eV": 109, "0.75 eV": 83, "1 eV": 52, "1.25 eV": 40, "1.5 eV": 30, "2 eV": 16, "3 eV": 11, "5 eV": 3.2}, "plasmonic_quality_−ε1/ε2_at_633_nm": 1.0, "colour_CIELAB": {"L*": 86, "a*": 4, "b*": 1, "C*": 4}, "sunlight_absorbed_by_an_opaque_piece_percent": 24, "daylight_through_a_10_nm_film_percent": 23, "width_of_hyperbolic_range_eV": 0.0, "absorption_of_a_small_sphere_in_water_um2_per_um3": {"400 to 700 nm": 13, "700 to 1350 nm": 2.5}, "mean_interband_ε2_from_800_to_2500_nm": 59}, "structure": {"cell": {"a": 8.754, "c": 3.851}, "sites": [["Ag", "2a", 0, 0, 0], ["Ag", "8i", 0.3251, 0, 0], ["Al", "8h", 0.3346, 0.3346, 0]], "relaxed_in": "r²SCAN", "starting_structure": "a calculated one from the Alexandria database"}, "ground_state": {"method": "r²SCAN", "program": "dft", "energy_above_hull_meV_per_atom": 55, "magnetic_order": "none"}, "notes_on_the_results": {"notes": ["The free electrons' plasma energy is 5.98 eV (5.1 across c and 7.4 along c). The plasmon is given for light polarised along c, where the crystal conducts best. With the transitions between bands, the lowest plasmon lies at 12.98 eV, where that polarisation's ε₁ rises through zero and ε₂, with the free electrons' part, is 1.3.", "For light polarised along c, the ε₂ of the transitions between bands is already over 1 at 0.3 eV, the lowest energy that is looked at, so no onset is given. A clear window, in which it stays under 1 just above the plasmon, is looked for only where the plasmon lies under 5 eV.", "At 633 nm, depending on the polarisation, it reflects 71% across c and 80% along c, a contrast of 9 points.", "The absorption of a small sphere of it in water has no strong, clear peak between 0.5 and 5 eV, but rises to 166 μm² per μm³ by 5 eV. The sphere's plasmon needs ε₁ near −3.5 and a small ε₂.", "The remaining notes are on the crystal's structure and ground state.", "The crystal's relaxation began in space group Immm with 9 atoms in the primitive cell, and ended within 0.03 Å of the higher symmetry of space group I4/mmm.", "Another structure of this formula, one from Alexandria in space group P-1, lies 33 meV per atom below the crystal."]}, "run_times": {"this_property": ["r²SCAN single point with independent-particle optics (9 atoms, 375 k-points, 99 bands, k·p interpolation between the k-points): 1.8 min on 4 vCPUs (Intel Xeon)."]}}